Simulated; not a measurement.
{"formula": "MgGa2GeO6", "space_group": "C2/c", "property": "spin–orbit splittings at the band edges", "method": {"name": "r²SCAN with spin–orbit coupling", "program": "dft", "known_error": "In our tests on 11 semiconductors with no atom heavier than tellurium, r²SCAN's split-off energies were typically 5% under the measured ones (in Carrier and Wei, arXiv:cond-mat/0403409), while its gaps are usually too narrow, and its spin splittings have had only one test against measurement (Sakano et al., arXiv:1205.3005)."}, "notes": ["The bands, and so the gap, were made self-consistent with spin–orbit coupling, with no atom moved.", "The crystal has an inversion, which with time reversal keeps every level twofold, so no band's spins are split.", "The remaining notes are on the crystal's structure and ground state.", "The gap in r²SCAN is typically 20 to 30% too narrow, by our tests."], "values": {"r²SCAN_gap_without_the_coupling_eV": 2.97, "r²SCAN_gap_with_the_coupling_eV": 2.97, "valence_top_at": "Γ", "conduction_bottom_at": "Γ", "valence_spin_splitting_meV": 0, "valence_spin_splitting_coefficient_α_eV_Å": 0, "conduction_spin_splitting_meV": 0, "conduction_spin_splitting_coefficient_α_eV_Å": 0}, "structure": {"cell": {"a": 9.076, "b": 10.339, "c": 5.5, "beta": 114.21}, "sites": [["Mg", "4e", 0, 0.0986, 0.25], ["Ga", "8f", 0.1383, 0.4182, 0.1787], ["Ge", "4e", 0, 0.8155, 0.25], ["O", "8f", 0.1076, 0.2434, 0.0726], ["O", "8f", 0.1174, 0.4293, 0.4961], ["O", "8f", 0.1234, 0.0747, 0.6673]], "relaxed_in": "r²SCAN", "starting_structure": "a calculated one from the Alexandria database"}, "ground_state": {"method": "r²SCAN", "program": "dft", "energy_above_hull_meV_per_atom": 126, "magnetic_order": "none"}, "notes_on_the_results": {"notes": ["Without the coupling, neither edge is a threefold level that lies clear of the other bands, so no split-off energy is given."]}, "run_times": {"this_property": ["r²SCAN+SOC single point with band energies (20 atoms, 45 k-points, with a search for the band edges over many further k-points): 16 s on 16 vCPUs (AMD EPYC)."]}}